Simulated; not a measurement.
{"formula": "Rh3B2", "space_group": "R-3c", "property": "orbital make-up of the electronic states", "method": {"name": "r²SCAN, with Löwdin's projections of the states", "program": "our DFT code", "known_error": "In our tests on 61 crystals, our DFT code and VASP agreed within 0.05 eV on a centre and 1 point on a share nine times in ten, but another choice of orbitals often changes a share by 10 to 60% of itself, and typically moves a centre by 0.1 eV, or by 0.3 for an early metal's d and 0.7 for a metal's p."}, "notes": ["Our DFT code projects the states on free atoms' orbitals, made orthogonal by Löwdin's method, and our own script averages over energy, so counts and shares are approximate.", "A shell's centre is the mean energy of the middle 80% of its filled states, over all its element's atoms, and its marks are the means around their 10% and 90% points. Its count includes its share of the bonds, so a formally empty shell has one too.", "Energies are from the Fermi level, and states are counted down to −12 eV, or −17 for B 2p. A shell may have gaps between its marks, so its centre is a mean and needn't be a level. Weight in a distant band can pull a mark far out, and the centre too.", "Densities of states are of both spins, and are converged to about 5%, except beside narrow peaks and in dips. Those at the Fermi level are averaged over about 0.1 eV, so beside a steep edge they take in its tail.", "The rest of the states lies in shells that aren't named, such as most elements' outer s, or in no orbital, as between the atoms. Most metals' empty p shells aren't projected on, so their neighbours' counts and shares take in part of that weight."], "values": {"filled_shells": {"Rh 4d": {"electrons_per_atom": 8.2, "centre_eV": -2.92, "lower_mark_eV": -6.1, "upper_mark_eV": -0.7}, "B 2p": {"electrons_per_atom": 2.3, "centre_eV": -4.66, "lower_mark_eV": -6.7, "upper_mark_eV": -2.0}}, "states_at_the_fermi_level_per_eV_per_atom": 0.39, "mean_states_per_eV_per_atom_in_ranges_from_the_fermi_level": {"−1.5 to 0 eV": 1.02, "−0.3 to 0 eV": 0.43, "0 to 0.3 eV": 0.41, "0 to 1.5 eV": 0.32}, "shares_at_the_fermi_level_percent": {"Rh 4d": 81, "B 2p": 11, "the rest": 8}, "states_at_the_fermi_level_per_eV_per_atom_of_its_element": {"Rh 4d": 0.52, "B 2p": 0.11}}, "structure": {"cell": {"a": 5.148, "c": 14.912}, "sites": [["Rh", "18e", 0.3216, 0, 0.25], ["B", "12c", 0, 0, 0.1592]], "relaxed_in": "r²SCAN", "starting_structure": "a calculated one from the Alexandria database"}, "ground_state": {"method": "r²SCAN", "program": "our DFT code", "energy_above_hull_meV_per_atom": 42, "magnetic_order": "none"}, "notes_on_the_results": {"notes": ["Within 1.5 eV of the Fermi level the density of states, per eV and atom and averaged over about 0.1 eV, is highest (1.40) at −1.30 eV. It stays above half of that from −2.08 to −0.28 eV, which reaches beyond those 1.5 eV. Within 1.5 eV of the Fermi level it is lowest (0.21) at the upper end of that range.", "The remaining notes are on the crystal's structure and ground state.", "The crystal lies 42 meV per atom above another structure of this formula, one from our own calculations in space group P6_3/mmc."]}, "run_times": {"this_property": ["Our DFT code, r²SCAN single point with density of states (10 atoms, 8×8×8 k-mesh, 15×15×15 k-mesh for the density of states): 14 s on 16 vCPUs (AMD EPYC)."]}}